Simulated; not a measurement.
{"formula": "Pb5(PO4)3Cl", "space_group": "P6_3/m", "property": "the electronic and static permittivities, Born charges and optical vibrations at Γ", "method": {"name": "the dielectric response, starting from the crystal as relaxed in r²SCAN+rVV10", "program": "our DFT code", "run_in": "r²SCAN+rVV10", "as_run": ["Our DFT code calculated the response to a field by perturbation theory in r²SCAN, and the vibrations at Γ from displacements in r²SCAN+rVV10, for the relaxed crystal."], "by_quantity": ["birefringence: r²SCAN, of the electrons alone, at long wavelengths; in size", "electronic permittivity: r²SCAN", "refractive index: r²SCAN, of the electrons alone, at long wavelengths"], "in_general": "Perturbation theory gives the electronic permittivity and, except in most magnets, the Born charges. Where it can't take the ground state's functional, another stands in. Harmonic vibrations give the ions' part. Against measurements, r²SCAN's electronic permittivity was typically 5% off (HSE06's 2%), at worst 31% high or 66% low, and the top frequency 3%. Across 120 crystals, r²SCAN's static permittivity was typically 4% off below 20, and 21% above. Our DFT code gives the electrons' response and force constants. A repeat uses VASP. Our own scripts take slopes where runs give only forces or Berry phases, impose symmetry and sum rules, find the modes, and apply Gonze and Lee's formulas."}, "notes": ["Our DFT code calculated the response to a field by perturbation theory in r²SCAN, and the vibrations at Γ from displacements in r²SCAN+rVV10, for the relaxed crystal."], "caution": "Some of these results are doubtful; see the notes after them.", "structure": {"cell": {"a": 9.957, "c": 7.282}, "sites": [["Pb", "4f", "1/3", "2/3", 0.0042], ["Pb", "6h", 0.253, 0.0047, 0.25], ["P", "6h", 0.4093, 0.3768, 0.25], ["O", "6h", 0.1443, 0.6598, 0.25], ["O", "6h", 0.5259, 0.1161, 0.25], ["O", "12i", 0.0896, 0.3605, 0.5789], ["Cl", "2b", 0, 0, 0]], "relaxed_in": "r²SCAN+rVV10", "starting_structure": "a measured one from the Crystallography Open Database"}, "values": {"electronic_permittivity": "4.15 (in r²SCAN)", "static_permittivity": null, "refractive_index": "2.037 (in r²SCAN)", "birefringence": "0.002 (in r²SCAN)", "lowest_optical_vibration_at_Γ_in_cm⁻¹": 3, "highest_vibration_at_Γ_without_the_longitudinal_shift_in_cm⁻¹": 1079, "highest_vibration_at_Γ_with_the_longitudinal_shift_in_cm⁻¹": 1080}, "notes_on_the_results": {"notes": ["Electronic permittivity ε∞, with the ions held: 4.14 in the plane of a and b and 4.15 along c, with a mean of 4.15. Well below the gap and above the vibrations, the mean gives a refractive index of 2.037, and the birefringence is 0.002, with the higher index for a field along c.", "Born charges in e, as means over directions, with their range over an element's sites: Pb +3.50, P +3.73, O −2.36 to −2.19, Cl −1.84.", "The static permittivity is too unsure to count as a result. A polar vibration, at 3 cm⁻¹, is too near zero to tell whether the crystal would distort, since for such a vibration a real frequency under 22 cm⁻¹ can't be told from an imaginary one. As calculated, the static permittivity would be 23.0 in the plane of a and b and 7986 along c, with a mean of 2677. The polar vibrations' mean frequency, weighted by what each adds and taken over inverse squares, is only roughly 3 cm⁻¹.", "Optical vibrations at Γ, without the longitudinal shift, run from 3 to 1079 cm⁻¹, and number 123. The lowest one's kinetic energy is 64% Pb and 28% O, and the highest one's 55% O and 44% P. With the field that a long polar wave brings, the highest frequency in any direction is 1080 cm⁻¹."], "on_the_method": {"caveats": ["The static permittivity is too unsure to count as a result. A polar vibration, at 3 cm⁻¹, is too near zero to tell whether the crystal would distort, since for such a vibration a real frequency under 22 cm⁻¹ can't be told from an imaginary one."]}}, "run_times": {"this_calculation": ["Our DFT code, r²SCAN+rVV10 finite-difference Γ-point phonons with their ground state (42 atoms, 36 k-points): 6.0 min on 16 vCPUs (AMD EPYC).", "Our DFT code, r²SCAN DFPT permittivity and Born charges with their ground state (42 atoms, 36 k-points, further k-points of its own for the field's response): 57 s on 16 vCPUs (AMD EPYC).", "Together these used 1.9 vCPU-hours."]}}